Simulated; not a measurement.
{"formula": "RbTlBeF4", "space_group": "P2_1/m", "property": "effective masses", "method": {"name": "r²SCAN without spin–orbit coupling or phonons, as the bare bands' conductivity masses, averaged over each edge's carriers at 300 K", "program": "The DFT code and BoltzTraP2 26.3.1"}, "notes": ["A carrier's mass is the harmonic mean over directions.", "The distance to the next band is the least at one k-point, among the states within 0.1 eV of the edge.", "Spin–orbit coupling on its heavy atoms can change the masses markedly.", "Coordinates of k are in the reciprocal axes of the conventional cell.", "The remaining notes are on the crystal's structure and ground state.", "Without spin–orbit coupling, the gap in r²SCAN of a halide of Tl or Pb is typically about 10% too narrow.", "With spin–orbit coupling a gap in r²SCAN is usually too narrow, so it needn't be nearer the real one than the gap without."], "caution": "Some of these results are doubtful; see the notes after them.", "values": {"electron_mass_mₑ": 1.1, "electron_masses_by_direction_mₑ": {"at 12° from the normal to the ab plane": 0.59, "at 12° from a": 1.6, "along b": 2.3}, "electron_density_of_states_mass_mₑ": 1.4, "effective_density_of_conduction_states_at_300_K_per_cm3": 4.2e+19, "conduction_bottom_at": "zone-boundary point k = (0, 0, 0.5)", "distance_to_the_next_conduction_band_eV": 0.81, "hole_mass_mₑ": 3.9, "hole_masses_by_direction_mₑ": {"along b": 1.7, "at 4° from the normal to the bc plane": 7.5, "at 4° from c": 29}, "hole_density_of_states_mass_mₑ": 9.8, "effective_density_of_valence_states_at_300_K_per_cm3": 7.7e+20, "valence_top_at": "near k = (0, 0.3, 0.5)", "distance_to_the_next_valence_band_eV": 0.0}, "structure": {"cell": {"a": 5.767, "b": 5.709, "c": 7.965, "beta": 105.98}, "sites": [["Rb", "2e", 0.2146, 0.25, 0.0228], ["Tl", "2e", 0.297, 0.25, 0.5545], ["Be", "2e", 0.8081, 0.25, 0.2317], ["F", "2e", 0.6029, 0.25, 0.321], ["F", "2e", 0.7067, 0.25, 0.0298], ["F", "4f", 0.0269, 0.5309, 0.7135]], "relaxed_in": "r²SCAN", "starting_structure": "a calculated one from the Alexandria database"}, "ground_state": {"method": "r²SCAN", "program": "dft", "energy_above_hull_meV_per_atom": 24, "magnetic_order": "none"}, "notes_on_the_results": {"on_the_method": {"known_error": "We have no test on bands as narrow as its holes', whose masses depend strongly on the functional, and whose real carriers often hop as small polarons."}}, "run_times": {"this_property": ["r²SCAN single point with band energies, 6 runs (14 atoms, 36 k-points): from 7 s (bands at 66 k-points) to 18 s (bands at 320 k-points) on 16 vCPUs (Intel Xeon), summing to 82 s.", "r²SCAN single point with band energies (14 atoms, 36 k-points, bands at 1 k-point): 8 s on 4 vCPUs (Intel Xeon).", "BoltzTraP2, band interpolation and Boltzmann transport (14 atoms, 4 bands, 681 irreducible k-points): 21 s on 4 vCPUs (AMD EPYC).", "Together these used 24 vCPU-minutes."]}}